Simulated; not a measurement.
{"formula": "ZrO2", "space_group": "P2_1/c", "property": "electric field gradients and quadrupole couplings", "method": {"name": "r²SCAN", "program": "dft", "known_error": "In our tests on 74 crystals, 83 quadrupole couplings of various elements lay typically 10% from the measured ones, and within 25% four times in five, though small ones can be far off."}, "notes": ["The gradients are for atoms at rest. Vzz is the tensor's principal value of largest size. A coupling is the size of eQVzz/h, for the isotope's tabulated quadrupole moment Q (Stone, IAEA, INDC(NDS)-0833, 2021). A site's number counts its element's sites in the structure's order.", "The remaining notes are on the crystal's structure and ground state.", "The gap in r²SCAN is typically 20 to 30% too narrow, by our tests."], "values": {"sites": {"Zr": {"Vzz_1e21_V_per_m2": 5.54, "asymmetry": 0.05, "isotope": "91Zr", "quadrupole_coupling_size_MHz": 23.6, "highest_NQR_line_MHz": 7.07}, "O1": {"Vzz_1e21_V_per_m2": 1.16, "asymmetry": 0.7, "Vzz_axis": "at 68° to its shortest bond (to Zr)", "isotope": "17O", "quadrupole_coupling_size_MHz": 0.718, "highest_NQR_line_MHz": 0.2}, "O2": {"Vzz_1e21_V_per_m2": 1.07, "asymmetry": 0.64, "Vzz_axis": "towards a neighbouring Zr", "isotope": "17O", "quadrupole_coupling_size_MHz": 0.665, "highest_NQR_line_MHz": 0.187}}}, "structure": {"cell": {"a": 5.154, "b": 5.226, "c": 5.332, "beta": 99.41}, "sites": [["Zr", "4e", 0.2239, 0.0422, 0.2903], ["O", "4e", 0.0503, 0.7428, 0.5224], ["O", "4e", 0.4313, 0.1673, 0.6551]], "relaxed_in": "r²SCAN", "starting_structure": "a measured one from the Crystallography Open Database"}, "ground_state": {"method": "r²SCAN", "program": "dft", "energy_above_hull_meV_per_atom": 0, "magnetic_order": "none"}, "notes_on_the_results": {"notes": ["By Löwdin's projections, O1's p orbital along the axis of Vzz holds 1.67 electrons, and the two across it 1.68 each on average; O2's p orbital along the axis of Vzz holds 1.62 electrons, and the two across it 1.68 each on average. These counts move charge from anions to cations, so they compare only between sites with like neighbours, and to about 0.03 electron. So small an imbalance says little about the gradient."]}, "run_times": {"this_property": ["r²SCAN single point with electric field gradients (12 atoms, 280 k-points): 9 s on 4 vCPUs (AMD EPYC).", "r²SCAN single point (12 atoms, 280 k-points): 31 s on 4 vCPUs (AMD EPYC).", "Together these used 2.7 vCPU-minutes."]}}